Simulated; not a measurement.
{"formula": "Ta2V4Ge3C3", "space_group": "C2/c", "property": "plasma frequency and Fermi velocity", "method": {"name": "r²SCAN", "program": "The DFT code and BoltzTraP2 26.3.1", "known_error": "In our tests on 28 metals, its plasma frequencies missed the measured ones by 13% in the median and were mostly too high, most of all in the magnets Fe and FeSn, at 1.7 and 2.6 times the measured."}, "notes": ["BoltzTraP2 interpolated the bands from 1469 irreducible k-points. The sums over the Fermi surface are at 300 K, without spin–orbit coupling. The plasma frequency is Drude's, unscreened. All electrons are taken to have one mean free path λ, which isn't calculated. Correlations that make electrons heavier are left out."], "values": {"plasma_frequency_eV": 3.42, "rms_fermi_velocity_1e5_m_per_s": 3.36, "resistivity_times_mean_free_path_1e-16_ohm_m2": 15.9, "lowest_plasma_frequency_eV": 2.88, "highest_plasma_frequency_eV": 3.67, "resistivity_times_mean_free_path_along_best_axis_1e-16_ohm_m2": 13.9, "resistivity_times_mean_free_path_along_worst_axis_1e-16_ohm_m2": 21.6}, "structure": {"cell": {"a": 9.238, "b": 5.332, "c": 12.604, "beta": 104.13}, "sites": [["Ta", "8f", 0.0507, 0.0835, 0.9017], ["V", "8f", 0.1117, 0.417, 0.0852], ["V", "8f", 0.2214, 0.4167, 0.4148], ["Ge", "4e", 0, 0.5486, 0.25], ["Ge", "8f", 0.1839, 0.1003, 0.2497], ["C", "4c", 0.25, 0.25, 0], ["C", "8f", 0.0845, 0.2529, 0.5]], "relaxed_in": "r²SCAN", "starting_structure": "a calculated one from the Open Quantum Materials Database"}, "ground_state": {"method": "r²SCAN", "program": "dft", "energy_above_hull_meV_per_atom": 10, "magnetic_order": "none"}, "notes_on_the_results": {"notes": ["The plasma frequency is 3.67 eV at 4° from a, 3.65 along b and 2.88 at 4° from the normal to the ab plane, with a root mean square of 3.42. On their own k-mesh, these sums have 0.50 states per eV and atom at the Fermi level.", "The resistivity times λ is 13.9 × 10⁻¹⁶ Ω m² along b, 14.1 at 4° from a and 21.6 at 4° from the normal to the ab plane, with a harmonic mean of 15.9."]}, "run_times": {"this_property": ["r²SCAN single point with band energies, 8 runs (24 atoms, 180 k-points): from 38 s (bands at 320 k-points) to 2.5 min (bands at 734 k-points) on 16 vCPUs, summing to 11 min.", "BoltzTraP2, band interpolation and Boltzmann transport, 4 runs (24 atoms): from 4 s (13 bands, 69 irreducible k-points) to 17 s (14 bands, 1,469 irreducible k-points) on 4 vCPUs (AMD EPYC), summing to 34 s.", "Together these used 2.9 vCPU-hours."]}}